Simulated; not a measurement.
{"formula": "C10H8N2O4", "space_group": "P2_1", "property": "band gap", "method": {"name": "HSE06, without phonons or spin–orbit coupling, but for the values that name the coupling", "program": "dft", "known_error": ""}, "notes": ["HSE06's band edges were sought on its k-mesh, at points where the ground state's bands lie at or near their edges, and where its own levels pointed to a narrower gap. So a place that symmetry doesn't fix is usually taken from those bands, and is only rough.", "Coordinates of k are in the reciprocal axes of the conventional cell."], "values": {"band_gap_eV": 3.66, "gap_type": "indirect, but nearly direct", "valence_top_at": "Γ", "conduction_bottom_at": "near k = (0.21, 0, 0.32)", "least_direct_gap_eV": 3.68, "least_direct_gap_at": "near k = (0.17, 0, 0.33)", "band_gap_with_spin_orbit_eV": 3.66}, "structure": {"cell": {"a": 6.591, "b": 6.891, "c": 10.308, "beta": 108.18}, "sites": [["C", "2a", 0.0131, 0, 0.4783], ["C", "2a", 0.0204, 0.9591, 0.3479], ["C", "2a", 0.0783, 0.7476, 0.0997], ["C", "2a", 0.1566, 0.7277, 0.978], ["C", "2a", 0.1944, 0.9854, 0.5911], ["C", "2a", 0.212, 0.9007, 0.3295], ["C", "2a", 0.3678, 0.8367, 0.0156], ["C", "2a", 0.3824, 0.9255, 0.5692], ["C", "2a", 0.3932, 0.9266, 0.1522], ["C", "2a", 0.3953, 0.8813, 0.4407], ["H", "2a", 0.036, 0.7877, 0.8885], ["H", "2a", 0.1223, 0.4751, 0.7385], ["H", "2a", 0.1361, 0.5461, 0.5084], ["H", "2a", 0.1737, 0.5734, 0.9604], ["H", "2a", 0.1904, 0.0204, 0.6927], ["H", "2a", 0.3717, 0.9496, 0.9429], ["H", "2a", 0.4544, 0.3364, 0.5711], ["H", "2a", 0.5056, 0.7431, 0.0259], ["O", "2a", 0.0821, 0.1792, 0.885], ["O", "2a", 0.261, 0.3483, 0.3349], ["O", "2a", 0.4266, 0.4745, 0.2044], ["O", "2a", 0.4673, 0.5353, 0.7832], ["N", "2a", 0.2242, 0.8629, 0.1972], ["N", "2a", 0.4218, 0.4142, 0.3154]], "relaxed_in": "r²SCAN+rVV10", "starting_structure": "a measured one from the Crystallography Open Database"}, "ground_state": {"method": "r²SCAN+rVV10", "program": "dft", "energy_above_hull_meV_per_atom": 338, "band_gap_eV": 2.78, "magnetic_order": "none"}, "notes_on_the_results": {"notes": ["Spin–orbit coupling doesn't change the gap in r²SCAN on this structure, and so is taken not to change HSE06's."]}, "run_times": {"this_property": ["HSE06 single point with band energies (48 atoms, 24 k-points, bands at 7 k-points): 51 s on 16 vCPUs (AMD EPYC).", "r²SCAN single point, 2 runs (48 atoms): 8 s (24 k-points) and 19 s (90 k-points) on 16 vCPUs (AMD EPYC).", "r²SCAN single point with band energies, 3 runs (48 atoms, 24 k-points): from 20 s (bands at 77 k-points) to 24 s (bands at 43 k-points) on 16 vCPUs (AMD EPYC), summing to 64 s.", "r²SCAN+SOC single point with band energies (48 atoms, 24 k-points, with a search for the band edges over many further k-points): 1.9 min on 16 vCPUs (AMD EPYC).", "Together these used 68 vCPU-minutes.", "Of these, the runs added for a study of the band edges with spin–orbit coupling (methods run: r²SCAN, r²SCAN+SOC) used 54 vCPU-minutes.", "A calculation may also rest on runs that weren't added for it."]}}